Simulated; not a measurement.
{"formula": "NaClO3", "space_group": "P2_13", "property": "the elastic constants, and the bulk, shear and Young's moduli", "method": {"name": "small strains, starting from the crystal as relaxed in revTPSS", "program": "VASP 6.6.1", "run_in": "revTPSS", "as_run": ["VASP strained the relaxed crystal, in revTPSS."], "in_general": "The cell is strained slightly along each independent direction, its atoms are relaxed, and the elastic constants are read from the stresses, in the ground state's own method and magnetic order. The moduli are Hill's means for a dense polycrystal at 0 K. They say how a perfect crystal gives at first, and nothing of when it yields or breaks. Our DFT code, VASP or ABINIT gives the forces and stresses, and our own scripts fit the constants to them. Outside our DFT code they also relax the atoms, and they correct VASP's stress for its cutoff."}, "notes": ["VASP strained the relaxed crystal, in revTPSS."], "structure": {"cell": {"a": 6.672}, "sites": [["Na", "4a", 0.0675, 0.0675, 0.0675], ["Cl", "4a", 0.418, 0.418, 0.418], ["O", "12b", 0.0035, 0.1961, 0.4064]], "relaxed_in": "revTPSS", "starting_structure": "a measured one from the Crystallography Open Database"}, "values": {"bulk_modulus_in_GPa": 21, "shear_modulus_in_GPa": 13, "Young's_modulus_in_GPa": 32}, "notes_on_the_results": {"notes": ["Elastic constants in GPa (atoms relaxed under strains of about 1%): C₁₁ = 42.0, C₁₂ = 10.7, C₄₄ = 11.1.", "A polycrystal, by Hill's mean: bulk modulus 21.1 GPa, shear modulus 12.7 GPa, Young's modulus 31.8 GPa, Poisson's ratio 0.25."]}, "run_times": {"this_calculation": ["The learned potential PET-OMat, finite-difference Hessian to precondition DFT's relaxation, 3 runs (20 atoms): 10 to 17 s each on 4 vCPUs (AMD EPYC), summing to 43 s.", "VASP, revTPSS relaxation in a fixed cell for the elastic constants, 3 runs (20 atoms, 54 k-points): from 3.0 min (2 steps) to 7.9 min (4 steps) on 16 vCPUs (AMD EPYC), summing to 16 min.", "Together these used 4.4 vCPU-hours."]}}